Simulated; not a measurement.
{"property": "hyperfine couplings of a paramagnetic defect, as ESR and ENDOR would see them", "host": "zinc-blende GaP", "formula": "GaP", "defect": "a vacancy of Ga", "symbol": "v_Ga", "charge": 0, "spin_S": "3/2", "method": "Every coupling is calculated by DFT, and not measured, in the plane-wave PAW program VASP 6.6.1 (a patched build), with the tensors as in Szász, Hornos, Marsman and Gali (Phys. Rev. B 88, 075202). Each is under its method's name: the screened hybrid HSE06; DD-PBE0, an unscreened hybrid with a share of 1/ε∞ = 0.107 of exact exchange (with ε∞ from r²SCAN in our DFT code); the meta-GGA r²SCAN; or the GGA PBEsol. With less exact exchange a trapped carrier tends to spread further. The cell has 216 sites, on r²SCAN's lattice from our DFT code, with one mean-value k-point, a cutoff of 280 eV and the PAW files Ga_GW and P_GW. The starting structure and the spin came from an earlier search over sites, shapes and spins, in r²SCAN and HSE06 in our DFT code. HSE06 relaxed it at that spin, aiming at forces under 0.05 eV/Å. Each method was then made self-consistent at that one structure and spin, from HSE06's orbitals. To show the one k-point's error, which is probably smaller in the hybrids, PBEsol was also run on a 2×2×2 Monkhorst–Pack mesh. It leaves out the frozen core's polarisation at Ga and P. No quadrupole coupling is given for Ga, as the field gradient there depends too much on the PAW file or on spin–orbit coupling. The calculation is scalar-relativistic, with no spin–orbit coupling, and so has no g shift and no orbital term. It has no vibrations either. Nuclear spins, moments and abundances are from EasySpin's table, after Stone (IAEA INDC(NDS)-0658 and 0650).", "lab_check": "For nuclei other than transition-metal guests' own, the method passed its check against 73 measured couplings of 45 centres: HSE06's median error in a coupling's size was 7%, with 65 within 30%. DD-PBE0's was 7%, r²SCAN's 10% and PBEsol's 19%. HSE06's median error in 16 measured quadrupole couplings' sizes was 8%, and 58 of 71 centres had the point group of their source's model. Signs weren't checked, and many of the measured values were read from abstracts or from others' tables. Another 8 measured centres have no finished calculation.", "known_error": "In tests in HSE06 on a few centres, the largest coupling of the atom with the most spin changed by up to 7% in a cell twice as large (5 centres, in SiC, AlN, Si₃N₄ and HfO₂), by up to 3% with a higher cutoff and finer grids (9 centres), and by under 1% when relaxed further (10). In the first two of those tests, weaker couplings changed by up to 11% and 6%. All of those were at the Γ point. For five more centres in smaller cells of InGaZnO₄, In₂O₃ and ZnO, three of them at a mean-value point, the higher cutoff and finer grids changed none by over 4%. In narrower gaps the spin reaches further, and the errors are larger: for Se⁺ in Si, in PBEsol, 512 sites on a mesh changed the nearest Si's coupling by about 20%, and a weaker one by over a factor of two. Each PAW file was tested on a few small radicals or free ions, against all-electron X2C in PySCF in the same functional, with the coupling's operator by our own code. Each isotope below has VASP's error in a for the worst test with s-like spin, and for the worst with pure p or d spin, whose a comes from polarisation alone, where there was such a test. Those errors are percentages of the all-electron HSE06 value, and a positive one lies on the side away from zero. With p or d spin, much of r²SCAN's and PBEsol's difference from HSE06 in a is this error in the core's treatment, so b and the atoms' spins compare the functionals more fairly. The field gradients weren't tested in that way. Quadrupole couplings of B, Zn, Ga, Ge and In may be somewhat off. Searching 61 defects again, with three times the random moves, found a lower state at 7 of their 183 stable charges (4%).", "definitions": "Couplings are for H = S·A·I, with the state's whole spin S, and include the sign of the isotope's magnetic moment. The isotropic part a is the contact term. The axial part b is half of the dipolar principal value of largest size, so an axial tensor has a + 2b along its axis and a − b across it. At g = 2, 28.0 MHz splits a line by 1 mT. Vzz is the electric field gradient's principal value of largest size, and η is |Vxx − Vyy|/|Vzz|. In the methods other than HSE06, b and Vzz are from the principal values whose axes lie nearest to HSE06's. An atom's spin is the net spin, in electrons, of all the space that is nearer to it than to any other atom, so a vacancy's is shared among its neighbours. The parts by angular momentum are those within its PAW sphere, which misses much of a diffuse orbital and can take in some of a neighbour's. Places are in Å from the defect's middle. They and the axes are in the Cartesian frame of the primitive cell below. A small v is a vacancy.", "notes": ["Another state, with Sz = 1/2, was relaxed too, and in HSE06 lies 0.08 eV above this one. That one has opposed spins, and so is a mixture of spin states, whose own energies usually lie further apart."], "structure_in_HSE06": {"in_words": "A 4-fold site of Ga is empty.", "atoms_as_element_x_y_z_spin": ["P -1.32 -1.32 1.32 0.53", "P 1.32 1.32 1.32 0.53", "P 1.32 -1.32 -1.32 0.53", "P -1.35 1.34 -1.34 0.53"]}, "spin_on_all_atoms_by_element": {"HSE06": {"Ga": 0.25, "P": 2.75}, "DD-PBE0": {"Ga": 0.29, "P": 2.71}, "r²SCAN": {"Ga": 0.23, "P": 2.77}, "PBEsol": {"Ga": 0.36, "P": 2.64}, "PBEsol on the mesh": {"Ga": 0.36, "P": 2.64}}, "isotopes": {"³¹P": {"I": "1/2", "γ/2π_MHz/T": 17.251, "natural_abundance_percent": 100.0, "tests_on_radicals": {"with s-like spin": {"all_electron_a_in_HSE06_MHz": 1159, "VASP's_error_percent": {"HSE06": 2, "r²SCAN": -4, "PBEsol": 3}}, "with pure p spin": {"all_electron_a_in_HSE06_MHz": 131, "VASP's_error_percent": {"HSE06": 14, "r²SCAN": -21, "PBEsol": 31}}, "VASP's_error_in_b_in_HSE06_percent": -1}}, "⁶⁹Ga": {"I": "3/2", "γ/2π_MHz/T": 10.248, "Q_barn": 0.171, "natural_abundance_percent": 60.108, "tests_on_radicals": {"with s-like spin": {"all_electron_a_in_HSE06_MHz": 1783, "VASP's_error_percent": {"HSE06": 1, "r²SCAN": -4, "PBEsol": 1}}, "with pure p spin": {"all_electron_a_in_HSE06_MHz": -310, "VASP's_error_percent": {"HSE06": 6, "r²SCAN": 39, "PBEsol": 2}}, "VASP's_error_in_b_in_HSE06_percent": 3}}}, "about_the_shells": "No symmetry was imposed on the runs. The approximate point group has those of the crystal's operations that keep the nearby atoms within 0.07 Å (0.2 Å in a flexible network, if its bonds match), and the main spins and their couplings within 15%, in HSE06 or on a mesh if one was run. Spins and tensors are averaged over it, since the supercell and its k-point often have less symmetry than the defect. Where they split like nuclei by more than that, the group found is too low. A shell is the nuclei of one element that lie about as far from the defect's middle and whose principal values match within about 5% of the largest, by symmetry or by chance. Its values are their mean, and its place, neighbours and axis are those of one of them. Only the defect's own atoms, those with the most spin and the most strongly coupled are given, and none that lies nearly as close to the defect's image in the next cell. The values are for one frozen structure, whose spin can be gathered on fewer atoms than ESR finds. A real centre that hops or tunnels between like distortions shows their average, and one on another of the host's sites may differ.", "approximate_point_group": "Td", "shells": [{"nucleus": "³¹P", "count": 4, "role": "the one with the most spin in HSE06", "place_Å": "1.32 1.32 1.32", "neighbours": "3 Ga at 2.36 Å", "spin_on_each_atom": {"HSE06": 0.533, "DD-PBE0": 0.493, "r²SCAN": 0.503, "PBEsol": 0.43, "PBEsol on the mesh": 0.43}, "spin_in_its_sphere_in_HSE06": {"s": 0.028, "p": 0.282}, "isotropic_a_MHz": {"HSE06": 160, "DD-PBE0": 137, "r²SCAN": 174, "PBEsol": 128, "PBEsol on the mesh": 129}, "axial_b_MHz": {"HSE06": 58.8, "DD-PBE0": 53.7, "r²SCAN": 54.0, "PBEsol": 45.1, "PBEsol on the mesh": 45.1}, "principal_values_in_HSE06_MHz": [277, 101, 101], "axis_of_b_in_HSE06": "0.58 0.58 0.58"}, {"nucleus": "³¹P", "count": 12, "place_Å": "1.36 4.07 4.07", "from_the_nearest_atom_with_the_most_spin_Å": 3.9, "neighbours": "4 Ga at 2.36 to 2.38 Å", "spin_on_each_atom": {"HSE06": 0.039, "DD-PBE0": 0.042, "r²SCAN": 0.042, "PBEsol": 0.043, "PBEsol on the mesh": 0.043}, "spin_in_its_sphere_in_HSE06": {"s": 0.002, "p": 0.024}, "isotropic_a_MHz": {"HSE06": 11.2, "DD-PBE0": 10.2, "r²SCAN": 13.9, "PBEsol": 11.0, "PBEsol on the mesh": 11.0}, "axial_b_MHz": {"HSE06": 5.3, "DD-PBE0": 5.57, "r²SCAN": 5.54, "PBEsol": 5.54, "PBEsol on the mesh": 5.55}, "principal_values_in_HSE06_MHz": [21.8, 6.03, 5.78], "axis_of_b_in_HSE06": "0.39 0.65 0.65"}, {"nucleus": "⁶⁹Ga", "count": 12, "place_Å": "2.70 2.70 0.00", "from_the_nearest_atom_with_the_most_spin_Å": 2.36, "neighbours": "4 P at 2.36 to 2.38 Å", "spin_on_each_atom": {"HSE06": 0.015, "DD-PBE0": 0.016, "r²SCAN": 0.013, "PBEsol": 0.018, "PBEsol on the mesh": 0.018}, "spin_in_its_sphere_in_HSE06": {"s": -0.002, "p": 0.005, "d": 0.009}, "isotropic_a_MHz": {"HSE06": -10.7, "DD-PBE0": -8.38, "r²SCAN": -9.31, "PBEsol": -4.28, "PBEsol on the mesh": -4.18}, "axial_b_MHz": {"HSE06": 1.67, "DD-PBE0": 1.67, "r²SCAN": 1.51, "PBEsol": 1.61, "PBEsol on the mesh": 1.61}, "principal_values_in_HSE06_MHz": [-12.8, -12.0, -7.38], "axis_of_b_in_HSE06": "0.59 0.59 -0.55"}, {"nucleus": "⁶⁹Ga", "count": 12, "place_Å": "5.45 2.72 2.72", "from_the_nearest_atom_with_the_most_spin_Å": 4.58, "neighbours": "4 P at 2.36 Å", "spin_on_each_atom": {"HSE06": -0.001, "DD-PBE0": -0.001, "r²SCAN": -0.002, "PBEsol": 0.0, "PBEsol on the mesh": 0.0}, "spin_in_its_sphere_in_HSE06": {"s": -0.001, "p": -0.002, "d": 0.001}, "isotropic_a_MHz": {"HSE06": -3.31, "DD-PBE0": -3.23, "r²SCAN": -3.7, "PBEsol": -3.07, "PBEsol on the mesh": -3.06}, "axial_b_MHz": {"HSE06": -0.1, "DD-PBE0": -0.1, "r²SCAN": -0.14, "PBEsol": -0.1, "PBEsol on the mesh": -0.1}, "principal_values_in_HSE06_MHz": [-3.51, -3.29, -3.14], "axis_of_b_in_HSE06": "0.00 -0.71 0.71"}, {"nucleus": "⁶⁹Ga", "count": 12, "place_Å": "5.44 -5.44 0.00", "from_the_nearest_atom_with_the_most_spin_Å": 5.98, "neighbours": "4 P at 2.36 to 2.37 Å", "spin_on_each_atom": {"HSE06": 0.006, "DD-PBE0": 0.006, "r²SCAN": 0.006, "PBEsol": 0.007, "PBEsol on the mesh": 0.007}, "spin_in_its_sphere_in_HSE06": {"p": 0.005, "d": 0.002}, "isotropic_a_MHz": {"HSE06": 1.89, "DD-PBE0": 1.99, "r²SCAN": 1.98, "PBEsol": 2.66, "PBEsol on the mesh": 2.71}, "axial_b_MHz": {"HSE06": 0.69, "DD-PBE0": 0.7, "r²SCAN": 0.7, "PBEsol": 0.68, "PBEsol on the mesh": 0.68}, "principal_values_in_HSE06_MHz": [3.27, 1.23, 1.18], "axis_of_b_in_HSE06": "0.58 -0.58 0.58"}, {"nucleus": "⁶⁹Ga", "count": 12, "place_Å": "2.73 -5.45 2.73", "from_the_nearest_atom_with_the_most_spin_Å": 5.95, "neighbours": "4 P at 2.36 Å", "spin_on_each_atom": {"HSE06": 0.0, "DD-PBE0": 0.0, "r²SCAN": 0.0, "PBEsol": 0.001, "PBEsol on the mesh": 0.001}, "isotropic_a_MHz": {"HSE06": -0.81, "DD-PBE0": -0.68, "r²SCAN": -0.86, "PBEsol": -0.54, "PBEsol on the mesh": -0.5}, "axial_b_MHz": {"HSE06": 0.06, "DD-PBE0": 0.1, "r²SCAN": 0.08, "PBEsol": 0.15, "PBEsol on the mesh": 0.15}, "principal_values_in_HSE06_MHz": [-0.89, -0.86, -0.69], "axis_of_b_in_HSE06": "-0.40 0.83 -0.40"}, {"nucleus": "⁶⁹Ga", "count": 4, "place_Å": "-5.45 -5.45 5.45", "from_the_nearest_atom_with_the_most_spin_Å": 7.16, "neighbours": "4 P at 2.36 Å", "spin_on_each_atom": {"HSE06": 0.0, "DD-PBE0": 0.0, "r²SCAN": 0.0, "PBEsol": 0.0, "PBEsol on the mesh": 0.0}, "isotropic_a_MHz": {"HSE06": -0.74, "DD-PBE0": -0.88, "r²SCAN": -1.09, "PBEsol": -1.07, "PBEsol on the mesh": -1.02}, "axial_b_MHz": {"HSE06": 0.02, "DD-PBE0": 0.02, "r²SCAN": 0.03, "PBEsol": 0.04, "PBEsol on the mesh": 0.04}, "principal_values_in_HSE06_MHz": [-0.76, -0.76, -0.71]}], "zero_field_splitting": {"about": "It's for H = D(Sz² − S(S+1)/3) + E(Sx² − Sy²), and has only the electrons' magnetic dipole interaction, in one spin-polarised determinant. That leaves out spin–orbit coupling, which matters beside heavier atoms, or where two spins share one atom or a diatomic. It isn't corrected for spin contamination, which can change it by tens of per cent. A D or an E under about 150 MHz can be wholly the supercell's, and where E is near D/3, D's sign means little. Unless symmetry makes it zero, a small E beside a large D is rough, and is given only as a bound. It missed its check against 8 measured centres in diamond, SiC and h-BN: HSE06's median error in D's size was 42%, with 6 too large, and PBEsol's was 23%.", "D_MHz": {"HSE06": 0, "DD-PBE0": 0, "r²SCAN": 0, "PBEsol": 0}, "size_of_E_MHz": {"HSE06": 0, "DD-PBE0": 0, "r²SCAN": 0, "PBEsol": 0}}, "agreement_between_methods": {"about": "Each is against HSE06. The overlap is 1 − Σ|s − s′|/Σ(|s| + |s′|) over all atoms, and is 1 where their spins are the same. The counts and the mean are over the shells above that have a principal value of 5 MHz or more in HSE06, and the mean is of the changes' sizes, in the principal value whose axis lies nearest to that of HSE06's largest.", "DD-PBE0": {"overlap_of_the_atoms'_spins": 0.95, "shells_with_the_same_sign_of_a": "3 of 3", "same_strongest_shell": true, "mean_change_in_the_largest_principal_value_percent": 11}, "r²SCAN": {"overlap_of_the_atoms'_spins": 0.95, "shells_with_the_same_sign_of_a": "3 of 3", "same_strongest_shell": true, "mean_change_in_the_largest_principal_value_percent": 10}, "PBEsol": {"overlap_of_the_atoms'_spins": 0.86, "shells_with_the_same_sign_of_a": "3 of 3", "same_strongest_shell": true, "mean_change_in_the_largest_principal_value_percent": 26}}, "host_crystal": {"space_group": "F-43m", "primitive_cell_Å": ["2.7260 -2.7260 0.0000", "-2.7260 0.0000 -2.7260", "2.7260 2.7260 0.0000"], "supercell_matrix": [[-3, -6, -3], [-3, 0, 3], [-3, 0, -3]], "nearest_image_Å": 16.4}, "run_times": ["a rough start in PBEsol or PBEsol+U, an HSE06 relaxation, and the couplings in HSE06 and then in the three other methods, and in PBEsol on a mesh, in VASP (215 atoms): 6,554 s on 32 vCPUs (AMD EPYC).", "a rough start in PBEsol or PBEsol+U and an HSE06 relaxation of the other state, in VASP (215 atoms): 1,063 s on 32 vCPUs (Intel Xeon)."]}